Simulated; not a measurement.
{"material": "amorphous SiO₂/largely crystalline HfO₂ with an oxide layer of 75% Tb and 25% Y", "family": "dipole layers between amorphous silica and largely crystalline hafnia", "design": {"dopant": "Tb", "codopant": "Y", "share": 25}, "added_cations_1e14_per_cm2": {"Tb": 5.44, "Y": 1.81}, "method": "Learned potentials made this structure. NEP89 quenched the two films, and PET-MAD relaxed them, and then, with every mass set to 25 u, melted the middle of the stack at 5000 K, held it at 3200 K for 4.5 ps, cooled it to 1400 K in 9 ps and then to 100 K, and relaxed it. r²SCAN in our DFT code at 500 eV (PAW, Γ point, dipole correction) then relaxed it for up to 12 steps, towards 0.12 eV/Å. Atoms tagged 0 stayed where the potentials put them, and those tagged 2 moved as one body. The undoped stacks' and crystalline oxides' values were calculated beforehand in our DFT code, with the same PAW files. A threshold shift is the vacuum step of a blank, which is the same stack with a layer of HfO₂, less this stack's. The learned potential is poor for open 4f shells, so it melted Y in place of Tb, and only the DFT relaxation tells the two apart. There Tb is trivalent, with its 4f electrons held in the core, so their levels are left out of the gap.", "check_against_measurements": "This method missed its check: for six elements, differences between mean shifts were 0.32 V off, where 0.25 was allowed and predicting no change gives 0.44. That supports a large change's direction, and not its size. The other quantities are unchecked. No measured shift was compared for Tb. Measured with Y alone, in other stacks: −0.14 V for 0.1 nm of its oxide, and −0.22 V for 0.7 nm (Zheng et al., IEEE Transactions on Electron Devices, 2022).", "limits": "There is no silicon channel, gate metal or fixed charge, and the layer was put at the interface by hand. The potentials have no explicit long-range electrostatics. PET-MAD's energies favour large dipoles more than r²SCAN's do, so it probably exaggerates differences between layers. The slab's free faces can set its gap. The melt's height is fixed by an assumed volume for each oxide, which the added thickness mostly repeats.", "note": "This is one small glass. Its step scatters from glass to glass by 0.6 to 1.2 V, depending on the layer, so only the mean of many is a prediction. A state's shares are as our DFT code divides it among the atoms, and another division would give other shares.", "caution": "Some of these results are doubtful; see the notes after them.", "zero_of_the_shifts": "The blank only adds HfO₂ to HfO₂, which should shift nothing, yet its vacuum step lies 0.26 ± 0.05 V from that of the stack with no layer, for an unknown cause. So the zero of these shifts is unsure by about that much, and those from the blank were mostly more negative than the measured ones.", "threshold_shift_of_all_cells_V": {"mean": -0.45, "standard_error": 0.07, "cells": 126, "mean_from_the_stack_with_no_layer": -0.193}, "r2SCAN": {"vacuum_step_hafnia_less_silica_eV": -1.7, "slab_gap_eV": 4.562, "highest_filled_state_shares": {"O": 0.95, "Si": 0.0, "Hf": 0.05, "Tb": 0.0, "Y": 0.0}, "lowest_empty_state_shares": {"O": 0.4, "Si": 0.0, "Hf": 0.59, "Tb": 0.01, "Y": 0.0}, "threshold_shift_V": 0.361, "largest_force_left_eV_per_angstrom": 0.097, "dopants": {"Tb": {"effective_coordination_number": 5.59, "oxygen_bond_angstrom": 2.295, "share_of_its_oxygens_on_Si": 0.62, "share_of_its_oxygens_on_Hf": 0.38}, "Y": {"effective_coordination_number": 5.1, "oxygen_bond_angstrom": 2.23, "share_of_its_oxygens_on_Si": 0.67, "share_of_its_oxygens_on_Hf": 0.33}}, "Si_O_Si_bridges": 39, "oxygens_on_one_Si": 18, "O_O_bonds": 0}, "structure_from_the_learned_potentials": {"cell_angstrom": [10.5, 10.5, 30.0], "elements": "O Si O O O O Si O O O Si O O O Si O O Si O Si O Si O O O Si O Si Si O Si Si O O O O Si O O O O O Si O O O O O Si Si Si Si O O O O O O O O Si O O Si Si Si O O Si O Si O Hf O O O Hf Hf Hf O O O Hf Hf O O O Hf Hf O O Hf O O O O Hf O O Hf Hf Hf O O O O O O Hf O Hf O O O O O Hf O Hf Hf O Hf O Hf O O O O O O Hf O Hf O O O O O Hf Hf O O O O Tb Y O O Y O O O O Tb Tb O O O Tb O Tb Tb O O", "tags": "10101111011001011011101010001011110111000010000100101010010000010110110022222221112212211212111112211222112221112121212121212121221122121211121111111111111111111111", "positions_angstrom": [[5.497, 0.379, 13.115], [9.276, 6.598, 9.115], [1.505, 10.191, 11.04], [2.996, 5.014, 5.398], [9.269, 0.336, 10.628], [7.513, 1.808, 16.823], [0.604, 5.979, 13.786], [10.288, 0.362, 13.017], [1.563, 6.036, 7.129], [8.759, 6.307, 10.619], [0.17, 0.572, 11.432], [9.256, 2.443, 7.683], [2.486, 1.594, 9.123], [3.658, 8.901, 11.794], [8.118, 1.306, 7.572], [6.914, 9.625, 10.579], [5.522, 5.212, 10.275], [5.619, 5.34, 8.669], [4.033, 0.965, 11.173], [3.152, 10.09, 10.795], [9.667, 5.9, 13.062], [3.418, 9.474, 7.652], [8.845, 6.951, 18.721], [8.483, 7.932, 8.597], [8.467, 1.884, 14.295], [4.455, 5.193, 6.101], [5.246, 6.572, 5.739], [1.819, 4.564, 6.466], [5.372, 1.519, 11.948], [4.248, 5.209, 7.759], [9.429, 0.548, 14.379], [1.631, 2.769, 9.986], [0.68, 6.173, 17.274], [0.124, 8.861, 16.98], [0.328, 7.123, 9.062], [7.534, 7.365, 12.827], [7.556, 2.647, 15.388], [2.551, 3.763, 10.814], [0.644, 3.569, 8.97], [4.739, 2.2, 7.815], [10.146, 8.079, 6.688], [4.772, 8.794, 7.076], [8.325, 6.114, 12.164], [6.522, 4.073, 8.15], [7.016, 1.912, 6.538], [3.622, 9.763, 9.255], [6.17, 6.789, 8.197], [6.885, 1.604, 11.368], [5.922, 2.996, 7.059], [5.887, 7.631, 6.824], [7.642, 0.528, 10.392], [8.675, 8.676, 7.171], [10.358, 0.737, 15.7], [8.685, 10.321, 7.22], [0.654, 2.078, 11.115], [0.257, 4.085, 6.362], [2.465, 3.141, 6.987], [1.904, 6.289, 12.873], [2.119, 8.528, 7.505], [7.323, 1.287, 8.986], [10.026, 3.853, 7.816], [3.101, 0.407, 6.919], [5.366, 3.873, 5.799], [5.696, 4.71, 11.836], [0.922, 7.451, 7.568], [4.598, 2.787, 15.724], [5.084, 3.169, 12.163], [9.201, 5.213, 8.216], [0.058, 7.398, 16.344], [7.277, 4.845, 12.223], [3.167, 1.871, 7.667], [7.318, 8.254, 6.334], [9.737, 2.444, 23.072], [8.382, 9.448, 24.533], [3.131, 5.944, 24.543], [8.382, 5.943, 24.534], [9.75, 5.942, 23.066], [7.08, 4.191, 24.172], [9.75, 9.445, 23.064], [7.336, 0.295, 18.85], [3.427, 4.768, 18.564], [6.571, 8.673, 20.064], [1.835, 7.693, 24.172], [7.087, 7.694, 24.164], [9.045, 6.868, 16.03], [8.323, 0.708, 22.582], [5.932, 2.446, 24.6], [8.169, 5.39, 17.319], [3.386, 7.668, 20.38], [3.074, 4.186, 22.591], [5.335, 8.298, 14.219], [1.827, 0.696, 24.18], [5.986, 2.498, 14.878], [4.154, 9.479, 20.866], [4.045, 5.886, 20.957], [4.366, 2.564, 20.878], [0.353, 2.721, 19.149], [0.68, 2.444, 24.602], [5.602, 4.191, 22.788], [6.323, 2.317, 18.446], [3.101, 4.091, 20.446], [4.498, 5.944, 23.07], [0.354, 4.191, 22.789], [5.942, 5.949, 24.592], [6.849, 4.398, 18.602], [9.606, 2.511, 20.926], [3.086, 7.696, 22.588], [5.601, 0.698, 22.788], [4.485, 2.445, 23.079], [1.536, 7.522, 19.899], [3.332, 0.799, 20.272], [4.891, 0.918, 18.855], [5.943, 9.442, 24.594], [1.339, 2.625, 17.423], [5.612, 7.695, 22.776], [9.412, 4.294, 18.745], [7.08, 0.697, 24.171], [6.54, 6.388, 16.699], [4.497, 9.446, 23.072], [0.231, 6.195, 19.334], [3.123, 2.447, 24.56], [8.053, 7.546, 20.543], [8.324, 4.185, 22.584], [8.055, 4.301, 20.452], [0.69, 5.947, 24.596], [9.237, 9.401, 20.9], [3.131, 9.447, 24.544], [6.977, 5.898, 20.777], [0.354, 0.698, 22.789], [3.072, 0.708, 22.593], [4.781, 5.858, 17.567], [3.041, 9.416, 15.41], [1.829, 4.191, 24.179], [8.374, 2.446, 24.551], [4.471, 7.659, 18.592], [0.364, 7.694, 22.779], [7.173, 2.436, 20.254], [8.337, 7.696, 22.578], [8.572, 0.752, 20.418], [5.634, 9.499, 18.626], [6.428, 9.36, 16.775], [0.69, 9.441, 24.595], [9.565, 5.927, 20.981], [1.926, 2.247, 20.295], [1.849, 0.263, 16.75], [5.793, 8.644, 12.024], [0.99, 4.597, 14.521], [4.688, 5.637, 12.699], [7.3, 7.828, 15.052], [1.195, 4.568, 19.892], [3.495, 3.607, 14.908], [0.795, 7.258, 14.868], [3.914, 1.374, 16.135], [2.025, 4.446, 16.458], [5.039, 10.298, 15.134], [8.435, 9.802, 14.839], [5.105, 3.526, 17.077], [3.587, 6.175, 16.074], [8.799, 10.326, 17.144], [8.065, 4.117, 15.778], [3.237, 7.6, 14.256], [2.91, 4.291, 12.812], [9.855, 0.967, 18.81], [2.463, 10.388, 18.779]]}, "structure_after_r2SCAN": {"cell_angstrom": [10.5, 10.5, 30.0], "elements": "O Si O O O O Si O O O Si O O O Si O O Si O Si O Si O O O Si O Si Si O Si Si O O O O Si O O O O O Si O O O O O Si Si Si Si O O O O O O O O Si O O Si Si Si O O Si O Si O Hf O O O Hf Hf Hf O O O Hf Hf O O O Hf Hf O O Hf O O O O Hf O O Hf Hf Hf O O O O O O Hf O Hf O O O O O Hf O Hf Hf O Hf O Hf O O O O O O Hf O Hf O O O O O Hf Hf O O O O Tb Y O O Y O O O O Tb Tb O O O Tb O Tb Tb O O", "tags": "10101111011001011011101010001011110111000010000100101010010000010110110022222221112212211212111112211222112221112121212121212121221122121211121111111111111111111111", "positions_angstrom": [[5.566, 0.423, 13.023], [9.276, 6.598, 9.115], [1.547, 10.261, 11.002], [2.996, 5.014, 5.398], [9.379, 0.585, 10.577], [7.575, 1.857, 16.675], [0.643, 6.057, 13.616], [10.381, 0.404, 12.968], [1.563, 6.036, 7.129], [8.733, 6.279, 10.589], [0.271, 0.702, 11.414], [9.256, 2.443, 7.683], [2.486, 1.594, 9.123], [3.673, 8.957, 11.807], [8.118, 1.306, 7.572], [7.109, 9.709, 10.644], [5.558, 5.256, 10.272], [5.619, 5.34, 8.669], [4.088, 1.005, 11.118], [3.182, 10.141, 10.781], [9.664, 5.925, 13.006], [3.418, 9.474, 7.652], [8.968, 7.026, 18.526], [8.483, 7.932, 8.597], [8.52, 1.935, 14.144], [4.455, 5.193, 6.101], [5.246, 6.572, 5.739], [1.819, 4.564, 6.466], [5.421, 1.587, 11.896], [4.248, 5.209, 7.759], [9.476, 0.61, 14.289], [1.713, 2.84, 9.949], [0.789, 6.26, 17.07], [0.225, 8.926, 16.809], [0.328, 7.123, 9.062], [7.545, 7.406, 12.739], [7.621, 2.699, 15.246], [2.7, 3.883, 10.612], [0.644, 3.569, 8.97], [4.739, 2.2, 7.815], [10.146, 8.079, 6.688], [4.772, 8.794, 7.076], [8.315, 6.122, 12.133], [6.522, 4.073, 8.15], [7.016, 1.912, 6.538], [3.622, 9.763, 9.255], [6.17, 6.789, 8.197], [6.942, 1.728, 11.348], [5.922, 2.996, 7.059], [5.887, 7.631, 6.824], [7.74, 0.649, 10.414], [8.675, 8.676, 7.171], [10.38, 0.827, 15.615], [8.685, 10.321, 7.22], [0.859, 2.202, 11.217], [0.257, 4.085, 6.362], [2.465, 3.141, 6.987], [1.885, 6.353, 12.633], [2.119, 8.528, 7.505], [7.323, 1.287, 8.986], [10.026, 3.853, 7.816], [3.101, 0.407, 6.919], [5.366, 3.873, 5.799], [5.695, 4.755, 11.829], [0.922, 7.451, 7.568], [4.674, 2.857, 15.598], [5.08, 3.218, 12.119], [9.201, 5.213, 8.216], [0.141, 7.475, 16.154], [7.268, 4.864, 12.247], [3.167, 1.871, 7.667], [7.318, 8.254, 6.334], [9.884, 2.542, 22.874], [8.529, 9.546, 24.334], [3.278, 6.042, 24.344], [8.528, 6.041, 24.336], [9.896, 6.041, 22.867], [7.227, 4.289, 23.973], [9.896, 9.543, 22.865], [7.414, 0.378, 18.736], [3.531, 4.895, 18.357], [6.687, 8.685, 19.861], [1.982, 7.791, 23.974], [7.234, 7.792, 23.965], [9.129, 6.936, 15.864], [8.47, 0.806, 22.384], [6.079, 2.544, 24.402], [8.268, 5.438, 17.145], [3.498, 7.769, 20.198], [3.22, 4.284, 22.393], [5.398, 8.366, 14.098], [1.974, 0.794, 23.981], [6.053, 2.568, 14.734], [4.316, 9.575, 20.667], [4.171, 5.992, 20.756], [4.514, 2.68, 20.653], [0.481, 2.805, 18.969], [0.826, 2.542, 24.403], [5.749, 4.289, 22.589], [6.416, 2.406, 18.312], [3.233, 4.196, 20.243], [4.644, 6.042, 22.871], [0.5, 4.289, 22.591], [6.088, 6.047, 24.394], [7.012, 4.444, 18.45], [9.752, 2.615, 20.742], [3.233, 7.794, 22.39], [5.748, 0.796, 22.589], [4.632, 2.543, 22.88], [1.661, 7.581, 19.714], [3.447, 0.892, 20.082], [4.977, 1.007, 18.672], [6.09, 9.54, 24.395], [1.46, 2.672, 17.256], [5.759, 7.794, 22.577], [9.565, 4.378, 18.539], [7.227, 0.795, 23.973], [6.626, 6.428, 16.535], [4.644, 9.544, 22.873], [0.362, 6.269, 19.125], [3.27, 2.545, 24.362], [8.199, 7.618, 20.349], [8.471, 4.283, 22.385], [8.202, 4.374, 20.265], [0.837, 6.045, 24.398], [9.366, 9.491, 20.704], [3.278, 9.545, 24.345], [7.139, 5.973, 20.614], [0.5, 0.796, 22.59], [3.219, 0.806, 22.395], [4.815, 6.023, 17.33], [3.093, 9.512, 15.224], [1.976, 4.289, 23.98], [8.521, 2.544, 24.353], [4.534, 7.78, 18.39], [0.511, 7.793, 22.581], [7.314, 2.517, 20.104], [8.484, 7.794, 22.38], [8.708, 0.847, 20.234], [5.718, 9.58, 18.501], [6.514, 9.402, 16.66], [0.836, 9.539, 24.397], [9.722, 6.016, 20.786], [2.063, 2.349, 20.116], [1.914, 0.336, 16.604], [5.857, 8.716, 11.94], [1.071, 4.682, 14.347], [4.673, 5.693, 12.659], [7.349, 7.891, 14.943], [1.331, 4.65, 19.686], [3.571, 3.666, 14.769], [0.856, 7.351, 14.669], [3.975, 1.457, 16.017], [2.114, 4.517, 16.293], [5.113, 10.361, 15.048], [8.49, 9.859, 14.724], [5.204, 3.615, 16.931], [3.633, 6.289, 15.849], [8.87, 10.346, 17.029], [8.165, 4.163, 15.615], [3.267, 7.726, 13.97], [2.882, 4.339, 12.682], [9.967, 1.053, 18.631], [2.564, 10.429, 18.646]]}, "notes_on_the_results": {"known_limit": "Where our DFT code holds a lanthanide's 4f shell in the core, it uses pslibrary's PAW files with an added f projector. That projector was set by agreement with VASP, so a repeat in VASP isn't wholly independent. "}, "run_times": ["melt and quench of 2 cells with the learned potential PET-MAD, 64 runs (164 atoms): 2,499 to 4,549 s each on 4 vCPUs (AMD EPYC, Intel Xeon).", "r²SCAN relaxation in our DFT code, 127 runs (164 atoms): 147 to 1,082 s each on 16 vCPUs (AMD EPYC, Intel Xeon).", "HSE06 single point in our DFT code, 4 runs (164 atoms): 562 to 1,181 s each on 16 vCPUs (AMD EPYC, Intel Xeon)."]}